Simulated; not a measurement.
{"formula": "GaTe", "space_group": "C2/m", "property": "the optical frequencies, with the atoms that move in each", "method": {"name": "lattice dynamics at Γ, starting from the crystal as relaxed in optB86b-vdW", "program": "VASP 6.6.1", "run_in": "optB86b-vdW", "as_run": ["VASP calculated the vibrations at Γ from displacements in optB86b-vdW, for the relaxed crystal."], "in_general": "The harmonic frequencies at the zone centre of the primitive cell are calculated in the ground state's own method and magnetic order, for a metal or an insulator. They leave out the longitudinal shift, anharmonicity and the rest of the zone, so they can't show that a crystal is stable. Against 15 or more crystals' measurements, r²SCAN's and HSE06's highest frequency was typically 2 or 3% off, more if soft. Our DFT code gives the force constants, or VASP the forces on displaced atoms, from which our own scripts take them. The scripts impose the crystal's symmetry and the acoustic sum rule, and find the modes."}, "notes": ["VASP calculated the vibrations at Γ from displacements in optB86b-vdW, for the relaxed crystal."], "structure": {"cell": {"a": 17.415, "b": 4.124, "c": 10.494, "beta": 103.74}, "sites": [["Ga", "4i", 0.0634, 0, 0.0822], ["Ga", "4i", 0.259, 0, 0.7006], ["Ga", "4i", 0.3635, 0, 0.5809], ["Te", "4i", 0.0385, 0, 0.3285], ["Te", "4i", 0.3428, 0, 0.3201], ["Te", "4i", 0.3424, 0, 0.9515]], "relaxed_in": "optB86b-vdW", "starting_structure": "a measured one from the Crystallography Open Database"}, "values": {"lowest_optical_vibration_at_Γ_in_cm⁻¹": 38, "highest_vibration_at_Γ_without_the_longitudinal_shift_in_cm⁻¹": 271}, "notes_on_the_results": {"notes": ["Optical vibrations at Γ in cm⁻¹, each with the element that has the largest share of its kinetic energy: 38 (63% Te), 39 (62% Te), 39 (64% Te), 47 (64% Te), 49 (71% Te), 53 (61% Te), 60 (64% Te), 62 (61% Te), 64 (61% Te), 71 (66% Te), 85 (55% Te), 87 (81% Te), 102 (94% Te), 108 (96% Te), 109 (92% Te), 132 (53% Te), 144 (58% Te), 151 (58% Ga), 156 (64% Ga), 159 (63% Ga), 162 (62% Ga), 163 (63% Ga), 167 (64% Ga), 167 (63% Ga), 171 (70% Ga), 187 (71% Ga), 196 (70% Ga), 200 (75% Ga), 202 (73% Ga), 206 (80% Ga), 254 (96% Ga), 263 (95% Ga), 271 (93% Ga). In a polar crystal these are the transverse frequencies.", "Each element's frequency in cm⁻¹, if one of its atoms moved in every primitive cell, all in step, with the other atoms held, as a root mean square over sites and directions: Ga 168 and Te 111. The root mean square of all the frequencies at Γ, with the three acoustic ones as zero, is 142 cm⁻¹."]}, "run_times": {"this_calculation": ["VASP, optB86b-vdW forces in one displaced cell for Γ phonons, 48 runs (12 atoms): from 2.9 min (120 k-points) to 19 min (480 k-points) on 16 vCPUs, summing to 6.4 h."]}}